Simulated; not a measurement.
{"formula": "CeCoIn5", "space_group": "P4/mmm", "property": "formation and cohesive energy", "units": {"formation energy": "eV per atom", "cohesive energy": "eV per atom"}, "notes": ["The measured volume is a single paper's, mostly at room temperature, and other papers' can differ from it by 1 or 2%.", "These energies are for 0 K, without zero-point motion, and without spin–orbit coupling unless their method names it.", "The starting structure is a measured one from the Crystallography Open Database, with 7 atoms in the primitive cell.", "Each ground state has the lowest of a few collinear magnetic orders, which needn't be the real crystal's.", "A method without structure_from relaxed the crystal itself. Its time sums all of its runs on this crystal, with any search of magnetic orders. A method with structure_from starts from that ground state, whose runs its time leaves out, and so does one with relaxed_again_from, which then relaxes the crystal by its own method. Runs on elements and free atoms, which many crystals share, are mostly left out too. Machines differ, so like runs' times can differ severalfold. K-points are counted before symmetry."], "calculated": {"the local density approximation": [{"method": "LDA", "program": "our DFT code", "notes": ["Its PAW files were made for PBE, and in tests two programs' LDA formation energies typically differed by 0.01 eV per atom, and by 0.02 in oxides."], "values": {"formation energy": -0.304}, "volume_above_measured_percent": -6.6, "magnetic_order": "ferromagnetic, undecided", "vCPU_hours": 4.0, "longest_run": "Our DFT code, LDA single point (14 atoms, 108 k-points, spin-polarised, light settings): 3.2 min on 4 vCPUs (Intel Xeon)"}], "GGAs": [{"method": "AM05", "program": "VASP 6.6.1", "values": {"formation energy": -0.282}, "volume_above_measured_percent": -3.8, "magnetic_order": "none"}, {"method": "BLYP", "program": "our DFT code", "values": {"formation energy": -0.214}, "volume_above_measured_percent": 10.2, "magnetic_order": "antiferromagnetic", "vCPU_hours": 2.4, "longest_run": "Our DFT code, BLYP single point (14 atoms, 128 k-points, spin-polarised, light settings): 2.2 min on 4 vCPUs (AMD EPYC)"}, {"method": "PBE", "program": "our DFT code", "values": {"formation energy": -0.258}, "volume_above_measured_percent": 2.1, "magnetic_order": "ferromagnetic", "vCPU_hours": 1.9, "longest_run": "Our DFT code, PBE single point (7 atoms, 576 k-points, spin-polarised): 1.9 min on 16 vCPUs (Intel Xeon)"}, {"method": "PBEsol", "program": "our DFT code", "values": {"formation energy": -0.283}, "volume_above_measured_percent": -3.4, "magnetic_order": "ferromagnetic", "vCPU_hours": 2.0, "longest_run": "Our DFT code, PBEsol single point (14 atoms, 96 k-points, spin-polarised, light settings): 5.6 min on 4 vCPUs (Intel Xeon)"}, {"method": "revPBE", "program": "our DFT code", "values": {"formation energy": -0.245}, "volume_above_measured_percent": 4.7, "magnetic_order": "ferromagnetic, undecided", "vCPU_hours": 1.1, "longest_run": "Our DFT code, revPBE relaxation (7 atoms, 256 k-points, spin-polarised, 6 steps): 1.8 min on 4 vCPUs (AMD EPYC)"}, {"method": "RPBE", "program": "our DFT code", "values": {"formation energy": -0.239}, "volume_above_measured_percent": 5.7, "magnetic_order": "ferromagnetic, undecided", "vCPU_hours": 1.9, "longest_run": "Our DFT code, RPBE single point (28 atoms, 54 k-points, spin-polarised, light settings): 1.8 min on 16 vCPUs (AMD EPYC)"}], "GGAs with dispersion forces": [{"method": "optB86b-vdW", "program": "VASP 6.6.1", "values": {"formation energy": -0.265}, "volume_above_measured_percent": -0.9, "magnetic_order": "ferromagnetic, undecided"}, {"method": "PBE+D3", "program": "our DFT code", "values": {"formation energy": -0.269}, "volume_above_measured_percent": -1.9, "magnetic_order": "ferromagnetic", "vCPU_hours": 2.0, "longest_run": "Our DFT code, PBE+D3 single point (14 atoms, 128 k-points, spin-polarised, light settings): 2.8 min on 4 vCPUs (Intel Xeon)", "notes_on_the_results": {"notes": ["Its formation energy is from fcc Ce (space group Fm-3m), ferromagnetic hcp Co (space group P6_3/mmc) and fcc In (space group Fm-3m, not its usual form)."]}}, {"method": "rev-vdW-DF2", "program": "VASP 6.6.1", "values": {"formation energy": -0.262}, "volume_above_measured_percent": 0.3, "magnetic_order": "ferromagnetic, undecided"}, {"method": "revPBE+D3", "program": "our DFT code", "values": {"formation energy": -0.263}, "volume_above_measured_percent": -2.9, "magnetic_order": "ferromagnetic", "vCPU_hours": 2.9, "longest_run": "Our DFT code, revPBE+D3 single point (28 atoms, 48 k-points, spin-polarised, light settings): 4.3 min on 16 vCPUs (Intel Xeon)", "notes_on_the_results": {"notes": ["Its formation energy is from fcc Ce (space group Fm-3m), ferromagnetic hcp Co (space group P6_3/mmc) and fcc In (space group Fm-3m, not its usual form)."]}}, {"method": "rVV10", "program": "VASP 6.6.1", "values": {"formation energy": -0.234}, "volume_above_measured_percent": 4.2, "magnetic_order": "ferromagnetic", "notes_on_the_results": {"notes": ["Its formation energy is from fcc Ce (space group Fm-3m), ferromagnetic hcp Co (space group P6_3/mmc) and fcc In (space group Fm-3m, not its usual form)."]}}, {"method": "vdW-DF-cx", "program": "VASP 6.6.1", "values": {"formation energy": -0.27}, "volume_above_measured_percent": -2.6, "magnetic_order": "ferromagnetic, undecided"}, {"method": "vdW-DF3-opt2", "program": "VASP 6.6.1", "values": {"formation energy": -0.265}, "volume_above_measured_percent": -0.9, "magnetic_order": "ferromagnetic, undecided"}], "meta-GGAs": [{"method": "LAK", "program": "VASP 6.6.1", "values": {"formation energy": -0.305}, "volume_above_measured_percent": 10.1, "magnetic_order": "antiferromagnetic"}, {"method": "revTPSS", "program": "VASP 6.6.1", "notes": ["In our tests this functional took one or more elements, which it isn't run on, to energies that seem too low by over 0.1 eV per atom. A compound could do the same."], "values": {"formation energy": -0.285}, "volume_above_measured_percent": -3.9, "magnetic_order": "ferromagnetic, undecided"}, {"method": "r²SCAN", "program": "our DFT code", "values": {"formation energy": -0.33, "cohesive energy": 3.29}, "volume_above_measured_percent": 0.8, "magnetic_order": "antiferromagnetic", "vCPU_hours": 2.7, "longest_run": "Our DFT code, r²SCAN single point (14 atoms, 96 k-points, spin-polarised, light settings): 3.7 min on 4 vCPUs (AMD EPYC)", "notes_on_the_results": {"notes": ["Its formation energy is from fcc Ce (space group Fm-3m), ferromagnetic fcc Co (space group Fm-3m, lower in r²SCAN than its usual form) and tetragonal In (space group I4/mmm)."]}}, {"method": "r²SCAN", "program": "VASP 6.6.1", "values": {"formation energy": -0.332, "cohesive energy": 3.29}, "volume_above_measured_percent": 1.0, "magnetic_order": "antiferromagnetic", "notes_on_the_results": {"notes": ["Its formation energy is from fcc Ce (space group Fm-3m), ferromagnetic fcc Co (space group Fm-3m, lower in r²SCAN than its usual form) and tetragonal In (space group I4/mmm)."]}}, {"method": "r²SCAN+D3", "program": "our DFT code", "values": {"formation energy": -0.332}, "volume_above_measured_percent": -1.1, "magnetic_order": "antiferromagnetic", "vCPU_hours": 2.5, "longest_run": "Our DFT code, r²SCAN+D3 single point (7 atoms, 576 k-points, spin-polarised): 2.4 min on 4 vCPUs (Intel Xeon)", "notes_on_the_results": {"notes": ["Its formation energy is from fcc Ce (space group Fm-3m), ferromagnetic fcc Co (space group Fm-3m; r²SCAN+D3 puts this form 24 meV per atom lower than hcp Co) and fcc In (space group Fm-3m, not its usual form)."]}}, {"method": "r²SCAN+D4", "program": "our DFT code", "values": {"formation energy": -0.333}, "volume_above_measured_percent": -0.3, "magnetic_order": "antiferromagnetic", "vCPU_hours": 2.4, "longest_run": "Our DFT code, r²SCAN+D4 single point (7 atoms, 576 k-points, spin-polarised): 4.5 min on 4 vCPUs (Intel Xeon)", "notes_on_the_results": {"notes": ["Its formation energy is from fcc Ce (space group Fm-3m), ferromagnetic fcc Co (space group Fm-3m; r²SCAN+D4 puts this form 26 meV per atom lower than hcp Co) and fcc In (space group Fm-3m, not its usual form)."]}}, {"method": "r²SCAN+rVV10", "program": "our DFT code", "values": {"formation energy": -0.33, "cohesive energy": 3.55}, "volume_above_measured_percent": -1.0, "magnetic_order": "antiferromagnetic", "vCPU_hours": 3.2, "longest_run": "Our DFT code, r²SCAN+rVV10 single point (14 atoms, 96 k-points, spin-polarised, light settings): 4.9 min on 4 vCPUs (Intel Xeon)", "notes_on_the_results": {"notes": ["Its formation energy is from fcc Ce (space group Fm-3m), ferromagnetic fcc Co (space group Fm-3m, lower in r²SCAN+rVV10 than its usual form) and fcc In (space group Fm-3m)."]}}], "hybrid functionals": [{"method": "B3LYP", "program": "our DFT code", "notes": ["Elemental Ce has several states of the f electrons in B3LYP, and we haven't checked that the lowest is found. So a formation energy is less sure than usual."], "values": {"formation energy": -0.293}, "volume_above_measured_percent": 10.6, "magnetic_order": "antiferromagnetic", "vCPU_hours": 32, "longest_run": "Our DFT code, B3LYP relaxation (14 atoms, 54 k-points, spin-polarised, 5 steps): 25 min on 16 vCPUs (AMD EPYC)", "notes_on_the_results": {"notes": ["Its formation energy is from double hcp Ce (space group P6_3/mmc, ferromagnetic in the lowest state that our search found in B3LYP; B3LYP puts this form 18 meV per atom lower than fcc Ce), ferromagnetic fcc Co (space group Fm-3m; B3LYP puts this form 191 meV per atom lower than hcp Co) and tetragonal In (space group I4/mmm)."]}}, {"method": "HSE06", "program": "our DFT code", "notes": ["Elemental Ce has several states of the f electrons in HSE06, and we haven't checked that the lowest is found. So a formation energy is less sure than usual."], "values": {"formation energy": -0.332}, "volume_above_measured_percent": 4.9, "magnetic_order": "antiferromagnetic", "vCPU_hours": 22, "longest_run": "Our DFT code, HSE06 relaxation (14 atoms, 54 k-points, spin-polarised, 5 steps): 31 min on 16 vCPUs (Intel Xeon)", "notes_on_the_results": {"notes": ["Its formation energy is from distorted fcc Ce (space group I4/mmm, ferromagnetic in the lowest state that our search found in HSE06), ferromagnetic fcc Co (space group Fm-3m; HSE06 puts this form 146 meV per atom lower than hcp Co) and tetragonal In (space group I4/mmm)."]}}, {"method": "HSE06+D3", "program": "our DFT code", "notes": ["Elemental Ce has several states of the f electrons in HSE06+D3, and we haven't checked that the lowest is found. So a formation energy is less sure than usual."], "values": {"formation energy": -0.367}, "volume_above_measured_percent": -1.9, "magnetic_order": "antiferromagnetic", "vCPU_hours": 21, "longest_run": "Our DFT code, HSE06+D3 relaxation (14 atoms, 54 k-points, spin-polarised, 5 steps): 20 min on 16 vCPUs (AMD EPYC)", "notes_on_the_results": {"notes": ["Its formation energy is from distorted fcc Ce (space group I4/mmm, ferromagnetic in the lowest state that our search found in HSE06+D3), ferromagnetic fcc Co (space group Fm-3m; HSE06+D3 puts this form 180 meV per atom lower than hcp Co) and fcc In (space group Fm-3m, not its usual form)."]}}, {"method": "HSEsol", "program": "our DFT code", "notes": ["Elemental Ce has several states of the f electrons in HSEsol, and we haven't checked that the lowest is found. So a formation energy is less sure than usual."], "values": {"formation energy": -0.353}, "volume_above_measured_percent": 0.2, "magnetic_order": "antiferromagnetic", "vCPU_hours": 27, "longest_run": "Our DFT code, HSEsol relaxation (14 atoms, 54 k-points, spin-polarised, 4 steps): 32 min on 16 vCPUs (Intel Xeon)", "notes_on_the_results": {"notes": ["Its formation energy is from fcc Ce (space group Fm-3m, ferromagnetic in the lowest state that our search found in HSEsol), ferromagnetic fcc Co (space group Fm-3m; HSEsol puts this form 172 meV per atom lower than hcp Co) and tetragonal In (space group I4/mmm)."]}}, {"method": "PBE0", "program": "our DFT code", "notes": ["Elemental Ce has several states of the f electrons in PBE0, and we haven't checked that the lowest is found. So a formation energy is less sure than usual."], "values": {"formation energy": -0.352}, "volume_above_measured_percent": 4.3, "magnetic_order": "antiferromagnetic", "vCPU_hours": 37, "longest_run": "Our DFT code, PBE0 relaxation (14 atoms, 54 k-points, spin-polarised, 5 steps): 44 min on 16 vCPUs (Intel Xeon)", "notes_on_the_results": {"notes": ["Its formation energy is from double hcp Ce (space group P6_3/mmc, ferromagnetic in the lowest state that our search found in PBE0; PBE0 puts this form 16 meV per atom lower than fcc Ce), ferromagnetic fcc Co (space group Fm-3m; PBE0 puts this form 130 meV per atom lower than hcp Co) and tetragonal In (space group I4/mmm)."]}}, {"method": "r²SCAN0", "program": "our DFT code", "notes": ["Elemental Ce has several states of the f electrons in r²SCAN0, and we haven't checked that the lowest is found. So a formation energy is less sure than usual."], "values": {"formation energy": -0.412}, "volume_above_measured_percent": 4.8, "magnetic_order": "ferrimagnetic", "vCPU_hours": 27, "longest_run": "Our DFT code, r²SCAN0 relaxation (14 atoms, 54 k-points, spin-polarised, 5 steps): 26 min on 16 vCPUs (AMD EPYC)", "notes_on_the_results": {"notes": ["Its formation energy is from distorted fcc Ce (space group I4/mmm, ferromagnetic in the lowest state that our search found in r²SCAN0), hcp Co (space group P6_3/mmc, antiferromagnetic in the lowest state that our search found in r²SCAN0, unlike the real metal) and tetragonal In (space group I4/mmm)."]}}, {"method": "r²SCANh", "program": "our DFT code", "notes": ["Elemental Ce has several states of the f electrons in r²SCANh, and we haven't checked that the lowest is found. So a formation energy is less sure than usual."], "values": {"formation energy": -0.365}, "volume_above_measured_percent": 2.7, "magnetic_order": "antiferromagnetic", "vCPU_hours": 19, "longest_run": "Our DFT code, r²SCANh single point (14 atoms, 54 k-points, spin-polarised): 15 min on 16 vCPUs (Intel Xeon)", "notes_on_the_results": {"notes": ["Its formation energy is from double hcp Ce (space group P6_3/mmc, ferrimagnetic in the lowest state that our search found in r²SCANh; r²SCANh puts this form 228 meV per atom lower than fcc Ce), ferromagnetic fcc Co (space group Fm-3m; r²SCANh puts this form 136 meV per atom lower than hcp Co) and tetragonal In (space group I4/mmm)."]}}]}, "without_a_value": [{"methods": ["SCAN in VASP"], "why": "Our set-up doesn't run it."}, {"methods": ["BEEF-vdW in VASP"], "why": "It gave no result. The electrons did not reach self-consistency."}, {"methods": ["PBE+U in our DFT code"], "why": "Our set-up doesn't run it: PBE+U's Hubbard U and elements' energies were fitted to oxides, and don't hold in an alloy."}, {"methods": ["MS2 in VASP"], "why": "It gave no result. The electrons settled in another state when the bands were calculated."}, {"methods": ["OFR2 in VASP"], "why": "Our set-up doesn't run it."}]}